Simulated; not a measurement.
{"formula": "HfSi2O6", "space_group": "C2/c", "property": "Seebeck coefficient against doping and temperature", "of": {"carriers": "holes"}, "method": {"name": "Boltzmann equation at a constant relaxation time, on HSE06's bands with spin–orbit coupling, as our own script fitted them to its levels and r²SCAN's", "program": "The DFT code and BoltzTraP2 26.3.1", "known_error": "In our only tests with gaps over 1 eV in r²SCAN, on three oxides and TiCoSb, whose gaps reach 2.2 eV, it fell short of all 14 measured coefficients, typically by a third."}, "notes": ["BoltzTraP2 interpolated the bands from 244 k-points that symmetry leaves distinct, and misses further points near the edges by about 1 meV.", "Each mass is that of one parabolic band with as many holes and the same conductivity or Seebeck coefficient.", "While one sign of carrier conducts, the coefficient depends on how the relaxation time changes with energy, and not on its length. The second set of values has scattering in proportion to the density of states, which in doped crystals missed measurements by more, nearly always falling short, and sometimes had the wrong sign.", "Doping only moves the Fermi level in the static crystal's bands, which is crude at 10²¹ per cm³. Phonon drag and polarons are left out, and whether the crystal can be so doped or so heated isn't calculated.", "The remaining notes are on the crystal's structure and ground state.", "The gap in r²SCAN is typically 20 to 30% too narrow, by our tests."], "caution": "Some of these results are doubtful; see the notes after them.", "values": {"net_doping_per_cm3": [1e+18, 1e+19, 1e+20, 1e+21], "seebeck_coefficient_microvolt_per_K": {"300 K": [705, 507, 310, 130], "600 K": [788, 589, 392, 199], "900 K": [827, 628, 430, 234]}, "seebeck_coefficient_with_scattering_by_density_of_states_microvolt_per_K": {"300 K": [657, 459, 262, 80], "600 K": [744, 545, 348, 160], "900 K": [793, 595, 397, 204]}, "seebeck_coefficient_by_axis_microvolt_per_K": {"best conducting": {"300 K": [721, 523, 326, 146], "600 K": [798, 600, 402, 207], "900 K": [828, 630, 431, 233]}, "second": {"300 K": [677, 478, 280, 90], "600 K": [752, 553, 356, 164], "900 K": [803, 605, 407, 214]}, "third": {"300 K": [724, 526, 333, 176], "600 K": [863, 665, 468, 279], "900 K": [917, 719, 521, 324]}}, "conductivity_over_relaxation_time_1e18_per_ohm_m_s": {"300 K": [0.0083, 0.083, 0.81, 6.9], "600 K": [0.006, 0.06, 0.59, 5.4], "900 K": [0.0048, 0.048, 0.47, 4.4]}, "conductivity_over_relaxation_time_by_axis_1e18_per_ohm_m_s": {"best conducting": {"300 K": [0.015, 0.15, 1.5, 14], "600 K": [0.012, 0.12, 1.2, 12], "900 K": [0.01, 0.1, 1.0, 9.6]}, "second": {"300 K": [0.0091, 0.09, 0.88, 6.2], "600 K": [0.005, 0.05, 0.49, 4.0], "900 K": [0.0034, 0.034, 0.34, 3.0]}, "third": {"300 K": [0.00058, 0.0058, 0.057, 0.52], "600 K": [0.00062, 0.0062, 0.062, 0.64], "900 K": [0.00074, 0.0074, 0.074, 0.76]}}, "fermi_level_below_the_valence_band_top_eV": {"300 K": [-0.15, -0.09, -0.03, 0.04], "600 K": [-0.37, -0.25, -0.13, 0.0], "900 K": [-0.6, -0.42, -0.24, -0.05]}, "conductivity_mass_in_electron_masses": {"300 K": [3.4, 3.4, 3.5, 4.1], "600 K": [4.7, 4.7, 4.8, 5.2], "900 K": [5.9, 5.9, 6.0, 6.3]}, "seebeck_mass_in_electron_masses": {"300 K": [5.1, 5.1, 5.1, 5.0], "600 K": [4.9, 4.9, 4.9, 4.8], "900 K": [4.4, 4.4, 4.4, 4.3]}, "highest_power_factor_over_relaxation_time_1e10_W_per_m_K2_s": {"300 K": 12, "600 K": 22, "900 K": 24}, "doping_at_that_power_factor_per_cm3": {"300 K": 6e+20, "600 K": 1e+21, "900 K": 1e+21}, "seebeck_coefficient_at_that_power_factor_microvolt_per_K": {"300 K": 164, "600 K": 199, "900 K": 234}, "gap_of_these_bands_eV": 7.43}, "structure": {"cell": {"a": 9.849, "b": 9.137, "c": 5.371, "beta": 109.33}, "sites": [["Hf", "4e", 0, 0.115, 0.25], ["Si", "8f", 0.2007, 0.4198, 0.2427], ["O", "8f", 0.1218, 0.0649, 0.6413], ["O", "8f", 0.1443, 0.2534, 0.212], ["O", "8f", 0.1441, 0.4996, 0.9589]], "relaxed_in": "r²SCAN", "starting_structure": "a calculated one from the Alexandria database"}, "ground_state": {"method": "r²SCAN", "program": "dft", "energy_above_hull_meV_per_atom": 50, "magnetic_order": "none"}, "notes_on_the_results": {"notes": ["The bands are r²SCAN's, corrected by a fit to HSE06's own levels at 38 k-points. Near the edges the fit misses a point that is left out of it by about 3 meV, on average.", "The bands have a gap of 7.43 eV, against a gap of 6.19 eV in r²SCAN with spin–orbit coupling.", "Within 0.3 eV of their top, the valence bands have maxima at Γ (one valley) and at a point near k = (0.02, 0.28, 0) (2 valleys, 0.09 eV lower). Here k is in the reciprocal axes of the conventional cell. Valleys with a barrier of under 15 meV between them count as one.", "The values without an axis are for grains of all orientations side by side. In so low a symmetry the axes are the conductivity's principal ones, which are found anew at each doping and temperature. It can conduct under 5% as well along the third as it does at best, so the coefficient there is of little use.", "The highest power factor is sought among the dopings of 10¹⁷ to 10²¹ per cm³ that give the coefficient the carriers' own sign, and leave the Fermi level within 0.5 eV of the gap. At 600 and 900 K it is still rising at one of those limits."]}, "run_times": {"this_property": ["r²SCAN+SOC single point with band energies, 5 runs (18 atoms, 45 k-points): from 14 s (bands at 8 k-points) to 43 s (bands at 102 k-points) on 16 vCPUs (AMD EPYC), summing to 2.5 min.", "Gaussian-process model of a hybrid's correction to the bands, 3 runs: 2 to 4 s each on 4 vCPUs (Intel Xeon), summing to 8 s.", "HSE06+SOC single point with band energies, 2 runs (18 atoms, 18 k-points, light settings): 82 s (bands at 12 k-points) and 2.0 min (bands at 18 k-points) on 16 vCPUs (AMD EPYC).", "BoltzTraP2, band interpolation and Boltzmann transport (18 atoms, 17 bands, 244 irreducible k-points): 7 s on 4 vCPUs (Intel Xeon).", "BoltzTraP2, band interpolation and search for valleys (18 atoms, 17 bands, 244 irreducible k-points): 2 s on 4 vCPUs (Intel Xeon).", "Together these used 94 vCPU-minutes."]}}